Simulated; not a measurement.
{"property": "energy of a planar fault", "host": "Ni3Ga", "host_structure": "L1₂", "fault": "antiphase boundary on (0 0 1), with a shift of 1/2[1 1 0]", "series": ["The antiphase boundary on (0 0 1), with a shift of 1/2[1 1 0] in L1₂ crystals", "Planar faults in L1₂ Ni3Ga"], "definition": "The energy is the excess over the perfect crystal, for each unit of the fault's area. A negative energy means that the faulted crystal lies below the perfect one.", "method": "r²SCAN, with plane waves and PAW, in a periodic cell of 28 atoms with no vacuum, and one fault in its 25 Å. The learned potential PET-MAD relaxed 4 shaken starts, and 4 in cells doubled in the plane. r²SCAN relaxed the ideal structure, the potential's lowest and a shake of the best, with the atoms and the cell's third vector free. No atom was added or removed. The plane waves faded out smoothly about a cutoff of 480 eV, with Gaussian smearing of 0.2 eV, and energies are taken to zero width. It was relaxed on 12×12×2 (generalised) k-points, and its energy is on 23×23×4 (generalised). r²SCAN gives the perfect crystal a moment of up to 0.33 μB an atom, though it isn't a magnet, so every run was without spin. PBEsol, RPBE and LDA repeated it as single points on r²SCAN's structures, at 360, 360 and 360 eV. The structures were scaled by 0.998 for PBEsol, 1.023 for RPBE and 0.987 for LDA, which brings the pure host to that functional's own volume. There is no spin–orbit coupling, and no vibration or temperature. Neighbours are listed out to 3.05 Å, or to 1.22 times the nearest one's distance if that is more.", "known_errors": "This method missed its check against measurements. On 15 faults in eight ordered metals the median error was 41% (57 mJ/m²), 13 were too high, seven of them twofold or more, and only 52 of 75 pairs were in the right order. Cells half as long again moved 14 faults' energies by 1.2 mJ/m² (0.5%) on average, and at most by 9 (2.5%). A search with about three times the starts changed none of 19 boundaries drawn at random. A metal's expansion is an estimate, corrected by the finer mesh's stress and a guessed stiffness, and can differ by 0.05 Å from its relaxed structure's.", "fault_energy_mJ_per_m2": {"r2SCAN": -14.6, "PBEsol": -29.4, "RPBE": -26.1, "LDA": -47.2}, "agreement": "The methods agree on the sign. They span 32.6, or 111% of their mean size.", "at_the_fault_r2SCAN": {"energy_for_each_cell_of_the_plane_meV": -11.3, "area_of_that_cell_ang2": 12.5, "on_the_coarser_mesh_mJ_per_m2": -12.8, "expansion_along_the_normal_ang": -0.08, "nearest_inequivalent_atoms": [{"element": "Ga", "height_ang": -4.39, "neighbours_ang": "4 Ni at 2.493, 4 Ni at 2.500, 4 Ni at 2.505", "bader_charge_e": 0.46}, {"element": "Ni", "height_ang": -4.37, "neighbours_ang": "4 Ni at 2.493, 4 Ga at 2.500, 4 Ni at 2.504", "bader_charge_e": -0.15}, {"element": "Ni", "height_ang": -2.62, "neighbours_ang": "2 Ga at 2.474, 2 Ni at 2.493, 6 Ni at 2.500, 2 Ga at 2.505", "bader_charge_e": -0.15}, {"element": "Ga", "height_ang": -0.88, "neighbours_ang": "4 Ni at 2.474, 8 Ni at 2.500", "bader_charge_e": 0.44}, {"element": "Ni", "height_ang": -0.85, "neighbours_ang": "4 Ni at 2.473, 4 Ga at 2.500, 4 Ni at 2.501", "bader_charge_e": -0.14}, {"element": "Ni", "height_ang": 0.88, "neighbours_ang": "4 Ni at 2.473, 4 Ga at 2.499, 4 Ni at 2.500", "bader_charge_e": -0.14}, {"element": "Ni", "height_ang": 2.61, "neighbours_ang": "4 Ni at 2.473, 4 Ga at 2.500, 4 Ni at 2.501", "bader_charge_e": -0.14}, {"element": "Ga", "height_ang": 2.65, "neighbours_ang": "4 Ni at 2.474, 8 Ni at 2.500", "bader_charge_e": 0.44}, {"element": "Ni", "height_ang": 4.38, "neighbours_ang": "2 Ga at 2.474, 2 Ni at 2.493, 6 Ni at 2.500, 2 Ga at 2.505", "bader_charge_e": -0.15}]}, "starts_on_the_coarser_mesh_r2SCAN": [{"start": "the ideal structure", "atoms": 28, "energy_mJ_per_m2": -12.8, "sideways_move_from_the_ideal_ang": 0.0, "ended": "as the one given"}, {"start": "the potential's lowest", "atoms": 28, "energy_mJ_per_m2": -12.8, "sideways_move_from_the_ideal_ang": 0.0}, {"start": "a shake of the best", "atoms": 28, "energy_mJ_per_m2": -12.9, "sideways_move_from_the_ideal_ang": 0.0}], "perfect_crystal_r2SCAN": {"space_group": "Pm-3m (221)", "unstrained_cell_to_which_the_indices_refer": {"a_ang": 3.535, "b_ang": 3.535, "c_ang": 3.535, "alpha": 90.0, "beta": 90.0, "gamma": 90.0}, "bulk_modulus_at_fixed_shape_and_sites_GPa": 206, "atoms": [{"element": "Ni", "neighbours_ang": "4 Ga at 2.500, 8 Ni at 2.500", "bader_charge_e": -0.15}, {"element": "Ga", "neighbours_ang": "12 Ni at 2.500", "bader_charge_e": 0.46}]}, "structure_r2SCAN": {"space_group": "I4/mmm (139)", "cell_ang": [[3.535, 0.0, 0.0], [0.0, 3.535, 0.0], [-1.768, -1.768, 24.669]], "atoms_ang": ["Ni 0.000 1.768 0.926", "Ni 1.768 0.000 0.926", "Ni 1.768 1.768 2.694", "Ga 0.000 0.000 2.694", "Ni 0.000 1.768 4.462", "Ni 1.768 0.000 4.462", "Ni 1.768 1.768 6.236", "Ga 0.000 0.000 6.219", "Ni 0.000 1.768 7.994", "Ni 1.768 0.000 7.994", "Ni 1.768 1.768 9.763", "Ga 0.000 0.000 9.725", "Ni 1.768 0.000 11.492", "Ni 0.000 1.768 11.492", "Ni 0.000 0.000 13.222", "Ga 1.768 1.768 13.259", "Ni 1.768 0.000 14.991", "Ni 0.000 1.768 14.991", "Ni 0.000 0.000 16.749", "Ga 1.768 1.768 16.765", "Ni 1.768 0.000 18.523", "Ni 0.000 1.768 18.523", "Ni 0.000 0.000 20.290", "Ga 1.768 1.768 20.291", "Ni 1.768 0.000 22.059", "Ni 0.000 1.768 22.059", "Ni 0.000 0.000 23.827", "Ga 1.768 1.768 23.827"]}, "run_times": ["r²SCAN relaxation of the perfect crystal, in the DFT code (4 atoms): 32 s on 8 vCPUs (AMD EPYC).", "a search of a boundary's structures on the learned potential PET-MAD (28 atoms): 37 s on 16 vCPUs (AMD EPYC).", "r²SCAN relaxation of a fault, with single points of it and of the perfect crystal, in the DFT code (28 atoms): 356 s on 16 vCPUs (AMD EPYC).", "PBEsol search for the perfect crystal's volume, in the DFT code (4 atoms): 5 s on 8 vCPUs (AMD EPYC).", "PBEsol single points on r²SCAN's structures, in the DFT code (28 atoms): 29 s on 16 vCPUs (AMD EPYC).", "RPBE search for the perfect crystal's volume, in the DFT code (4 atoms): 9 s on 8 vCPUs (AMD EPYC).", "RPBE single points on r²SCAN's structures, in the DFT code (28 atoms): 61 s on 16 vCPUs (AMD EPYC 9755).", "LDA search for the perfect crystal's volume, in the DFT code (4 atoms): 6 s on 8 vCPUs (AMD EPYC).", "LDA single points on r²SCAN's structures, in the DFT code (28 atoms): 41 s on 16 vCPUs (Intel Xeon)."]}